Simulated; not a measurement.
{"formula": "Ba6RhO2", "space_group": "C2/m", "property": "Bader charges", "method": {"name": "r²SCAN+rVV10, with Bader's analysis of the density", "program": "our DFT code", "known_error": "In our tests on over 100 crystals, our DFT code's and VASP's mean charges of an element differed by 0.01 e in the median, and by about 0.3 e at most, in perchlorates, where our DFT code's match a calculation with all the electrons."}, "notes": ["Sites are numbered by element in the order of the structure's list, and are given only where an element's atoms differ by 0.05 e or more.", "A Bader charge is not an oxidation state: in a salt it's usually smaller, and in an alloy it also counts how the atoms share the space.", "Our own script averages the atoms' charges, and gives any maximum of the density on a bond between two like atoms of a non-metal or metalloid to those atoms.", "Electrons between the atoms, as in an electride, count as an atom's unless the density has a maximum there."], "caution": "The crystal's structure or ground state is in some doubt; see the notes after the results.", "values": {"mean_charges_e": {"Ba": 0.8, "Rh": -1.88, "O": -1.47}, "charges_of_unlike_sites_e": {"Ba1": 0.47, "Ba2": 1.28, "Ba3": 0.66}, "mean_basin_volumes_Å3": {"Ba": 50.4, "Rh": 43.5, "O": 20.9}}, "structure": {"cell": {"a": 14.712, "b": 4.35, "c": 12.167, "beta": 95.79}, "sites": [["Ba", "4i", 0.1123, 0, 0.2418], ["Ba", "4i", 0.1741, 0, 0.5836], ["Ba", "4i", 0.3796, 0, 0.0726], ["Rh", "2a", 0, 0, 0], ["O", "4i", 0.233, 0, 0.3955]], "relaxed_in": "r²SCAN+rVV10", "starting_structure": "a calculated one from the Alexandria database"}, "ground_state": {"method": "r²SCAN+rVV10", "program": "our DFT code", "energy_above_hull_meV_per_atom": 99, "magnetic_order": "none", "kind_of_order_is_decided_in_this_method": false}, "notes_on_the_results": {"notes": ["The remaining notes are on the crystal's structure and ground state.", "A rougher run with a net moment of 1 μB held in the primitive cell lay 7.5 meV per atom lower, so a state with moments probably lies lower."]}, "run_times": {"this_property": ["Our DFT code, r²SCAN+rVV10 single point with Bader charges (9 atoms, 225 k-points): 19 s on 16 vCPUs (AMD EPYC)."]}}